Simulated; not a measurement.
{"material": "amorphous Al₀.₉Y₀.₁O₁.₅ on monolayer MoS₂", "family": "amorphous insulators on monolayer channels", "design": {"channel": "MoS2", "host": "Al", "guest": "Y", "share": 0.1, "nitrogen": 0}, "what": "one periodic stack of amorphous Al₀.₉Y₀.₁O₁.₅ and monolayer MoS₂, with two interfaces", "formula": "Al47Mo12Y5H8O82S24", "method": "A stack is periodic, with one perfect trigonal prismatic sheet of 12 formula units between the two faces of a film of the insulator. The film was melted and quenched alone by the learned potential PET-MAD, with every mass set to 25 u, and four hydrogens on each face, which extra anions balance (two H₂O in an oxide). Restraints kept it within 21 Å, the anions apart, and each hydrogen on an anion near its face. That potential, with D3's dispersion, laid the sheet on the film and set the stack's height. Then r²SCAN+rVV10 relaxed its atoms for up to about eight steps at Γ, and r²SCAN at one other k-point lined up the sheet and the film's middle by the potentials at their atoms. The insulator's edges are medians over 6 cells of the glass alone, which PET-MAD quenched and r²SCAN relaxed. They are from PBE0 with 1/ε∞ of exact exchange, in one snapshot of PET-MAD's zero-point and 300 K vibrations. The sheet is cut from the 2H crystal, as r²SCAN+rVV10 relaxes that. Its edges are the free sheet's in HSE06, each moved as spin–orbit coupling moves r²SCAN's. The code is our DFT code, but for the crystal, the spin–orbit shifts and the glass's ε∞, which are VASP's.", "check_against_measurements": {"summary": "This method failed its check, against 20 barriers for holes by photoemission on MoS₂ and WS₂ of one or more layers. A change of insulator was 1.31 eV off (root mean square), where 0.5 was allowed and predicting no change gives 1.28. The values were 1.0 eV off, and the worst, one each of TiO₂ and ZnO, 2.5 eV. Three changes of channel on silica were 0.95 eV off, against 0.57. Six conduction edges by internal photoemission were from 0.4 eV too low to 1.4 eV too high. These figures are from before hydrogen was tethered to the anions in the melt. The channel's gap, which the barrier for electrons subtracts, is unchecked, as are the density, the permittivity and the bonds.", "properties": {}}, "caveats": ["The barriers rest on the dipoles of the film's faces, which the potential and the assumed amount of hydrogen set, and the standard errors leave that out. The potential feels no long-range field, and nothing keeps a film unpolarised. So a stack's barriers are for the film's middle, between faces whose own can differ by 2 eV. An insulator that is grown on a sheet may meet it quite differently, and its screening of the sheet's gap isn't included.", "A stack has a gap if r²SCAN gives it over 0.3 eV at its one k-point. The others are averaged in, and the mean is unsound if they are the majority.", "By our own rule, a cell is partly crystallised if its cations' strongest Bragg peak is over half a perfect crystal's. Glassy ones have 0.15 to 0.4 of it, and some lie between.", "The hybrid's gaps of these glasses can miss those of real films by about 2 eV either way. Silica's is 9.9 eV against a measured 8.9 (Afanas'ev and Stesmans, 2000).", "The quick quench leaves defects in some films, such as molecules of water, or silicon with under four anions."], "against_photoemission": "This very pair wasn't compared. In the check's Al₂O₃ on monolayer MoS₂, the insulator's conduction edge over the channel's valence edge is 0.31 eV above one group's measured value, and the barrier for holes is 0.61 eV below one group's measured value. In the check's Al₂O₃ on multilayer MoS₂, the barrier for holes is within 0.1 eV of the median of 2 series of measurements (whose values span 0.0 eV). This design may miss by another amount.", "this_stack": {"electron_barrier_ev": 1.818, "hole_barrier_ev": 3.139, "r2scan_gap_at_one_k_point_ev": 2.14}, "mean_of_all_stacks": {"electron_barrier_ev": 2.237, "hole_barrier_ev": 2.722, "percent_with_a_gap": 100.0}, "partly_crystallised": false, "strongest_bragg_peak_of_the_cations": 0.157, "closest_pair_across_without_hydrogen": {"atoms": "S–O", "angstrom": 2.98}, "hydrogens_on_no_anion": 0, "oxygens_with_two_or_more_hydrogens": 0, "quench_ps": 14.4, "structure_from_learned_potential": {"lattice_angstrom": [[11.0, 0.0, 0.0], [-5.5, 9.526, 0.0], [0.0, 0.0, 26.5]], "sites_fractional": [["Mo", 0.167, 0.6674, 0.058], ["S", 0.8343, 0.3338, 0.999], ["S", 0.8342, 0.3342, 0.1164], ["Mo", 0.335, 0.0009, 0.0575], ["S", 0.0014, 0.6672, 0.9992], ["S", 0.0005, 0.6672, 0.1166], ["Mo", 0.1676, 0.1674, 0.0574], ["S", 0.8355, 0.8347, 0.9998], ["S", 0.8352, 0.8346, 0.1165], ["Mo", 0.334, 0.501, 0.0579], ["S", 0.0004, 0.1675, 0.999], ["S", 0.0012, 0.1679, 0.1163], ["Mo", 0.5009, 0.834, 0.0583], ["S", 0.167, 0.5009, 0.9994], ["S", 0.1668, 0.5003, 0.1166], ["Mo", 0.5027, 0.3343, 0.0569], ["S", 0.1678, 0.0003, 0.999], ["S", 0.1683, 0.0006, 0.1159], ["Mo", 0.6679, 0.6671, 0.058], ["S", 0.3347, 0.3349, 0.9986], ["S", 0.3373, 0.3356, 0.115], ["Mo", 0.8348, 0.0013, 0.058], ["S", 0.4998, 0.6669, 0.0001], ["S", 0.5012, 0.6674, 0.117], ["Mo", 0.6681, 0.1676, 0.0577], ["S", 0.3343, 0.8334, 0.9994], ["S", 0.3339, 0.8348, 0.1165], ["Mo", 0.835, 0.5006, 0.0576], ["S", 0.5019, 0.1667, 0.9987], ["S", 0.5012, 0.1679, 0.116], ["Mo", 0.0016, 0.8335, 0.0578], ["S", 0.6694, 0.5021, 0.9987], ["S", 0.6681, 0.5002, 0.1164], ["Mo", 0.0001, 0.3335, 0.0578], ["S", 0.6678, 0.0004, 0.9994], ["S", 0.6682, 0.0015, 0.117], ["O", 0.0532, 0.8819, 0.6342], ["O", 0.5906, 0.9261, 0.8191], ["O", 0.3983, 0.9003, 0.5306], ["O", 0.374, 0.5589, 0.4324], ["O", 0.142, 0.6487, 0.4183], ["Al", 0.5303, 0.8482, 0.6849], ["O", 0.7075, 0.9091, 0.6616], ["O", 0.7515, 0.2769, 0.3083], ["O", 0.6116, 0.4079, 0.8167], ["O", 0.2936, 0.259, 0.3177], ["Al", 0.4853, 0.2331, 0.4721], ["Al", 0.0796, 0.3218, 0.6626], ["Al", 0.7353, 0.7362, 0.3413], ["Al", 0.3767, 0.5675, 0.7542], ["Al", 0.8887, 0.8331, 0.7846], ["Al", 0.368, 0.3143, 0.7055], ["O", 0.691, 0.2019, 0.6659], ["Al", 0.5656, 0.8892, 0.3859], ["O", 0.2271, 0.4904, 0.3484], ["Al", 0.6223, 0.7938, 0.8412], ["O", 0.8921, 0.8959, 0.3576], ["O", 0.799, 0.9028, 0.8195], ["Al", 0.214, 0.2003, 0.5303], ["O", 0.9696, 0.5312, 0.3342], ["O", 0.9215, 0.9176, 0.7271], ["O", 0.1695, 0.0643, 0.3938], ["Al", 0.6121, 0.445, 0.3971], ["Al", 0.2958, 0.5649, 0.2847], ["Al", 0.8112, 0.3797, 0.4631], ["O", 0.8062, 0.6307, 0.3133], ["Al", 0.3382, 0.8377, 0.3106], ["Al", 0.4589, 0.9471, 0.7928], ["Al", 0.9993, 0.9299, 0.4107], ["O", 0.5741, 0.3187, 0.5881], ["O", 0.3841, 0.7924, 0.3711], ["O", 0.5125, 0.648, 0.8046], ["O", 0.1396, 0.8546, 0.4991], ["O", 0.21, 0.213, 0.2078], ["O", 0.886, 0.7698, 0.5427], ["Al", 0.0773, 0.5358, 0.7302], ["Al", 0.5619, 0.2566, 0.7817], ["O", 0.2851, 0.1594, 0.6537], ["Al", 0.2294, 0.0361, 0.3341], ["Al", 0.965, 0.1724, 0.4548], ["O", 0.1044, 0.0472, 0.5654], ["O", 0.8682, 0.4722, 0.8561], ["Y", 0.7215, 0.5381, 0.551], ["O", 0.2429, 0.6864, 0.2778], ["O", 0.5232, 0.9404, 0.287], ["Al", 0.5961, 0.1119, 0.3218], ["Al", 0.7949, 0.2498, 0.7182], ["O", 0.2801, 0.8276, 0.8123], ["O", 0.9103, 0.9752, 0.4597], ["Al", 0.3712, 0.0288, 0.6999], ["O", 0.9763, 0.1515, 0.2872], ["O", 0.9767, 0.3606, 0.7048], ["O", 0.8499, 0.4376, 0.5957], ["Al", 0.6537, 0.8247, 0.6003], ["O", 0.619, 0.1017, 0.573], ["O", 0.0961, 0.6273, 0.6723], ["Al", 0.0319, 0.5414, 0.6109], ["O", 0.334, 0.1441, 0.5107], ["O", 0.4551, 0.6722, 0.7001], ["O", 0.0384, 0.8537, 0.8119], ["O", 0.4565, 0.3366, 0.4287], ["Al", 0.057, 0.85, 0.5649], ["Al", 0.928, 0.9755, 0.2969], ["O", 0.6457, 0.6178, 0.3937], ["O", 0.4821, 0.4237, 0.6579], ["Al", 0.7816, 0.4439, 0.332], ["O", 0.4655, 0.069, 0.4546], ["Al", 0.2812, 0.6221, 0.397], ["O", 0.6149, 0.7978, 0.3459], ["O", 0.9956, 0.608, 0.7669], ["O", 0.9905, 0.7612, 0.4121], ["O", 0.7664, 0.8455, 0.2719], ["Al", 0.32, 0.9758, 0.4959], ["Al", 0.5817, 0.5349, 0.7925], ["O", 0.8, 0.0968, 0.7416], ["O", 0.6544, 0.343, 0.4941], ["O", 0.4745, 0.9448, 0.7241], ["O", 0.1017, 0.7185, 0.5876], ["O", 0.4371, 0.1997, 0.7287], ["O", 0.2416, 0.37, 0.6884], ["O", 0.6436, 0.0664, 0.378], ["O", 0.7614, 0.4214, 0.4024], ["O", 0.7657, 0.6442, 0.7821], ["O", 0.1369, 0.2414, 0.4803], ["Y", 0.3846, 0.5397, 0.6274], ["O", 0.3196, 0.3377, 0.5719], ["O", 0.7435, 0.3389, 0.7598], ["Al", 0.4572, 0.2804, 0.2954], ["Al", 0.0649, 0.6963, 0.3642], ["Al", 0.5572, 0.6628, 0.4427], ["O", 0.9216, 0.5422, 0.4915], ["O", 0.3427, 0.9504, 0.6373], ["Y", 0.9812, 0.3285, 0.3268], ["O", 0.0192, 0.2405, 0.3938], ["Al", 0.4581, 0.95, 0.5915], ["Al", 0.1222, 0.7921, 0.7763], ["O", 0.8605, 0.1922, 0.8459], ["Al", 0.8598, 0.0108, 0.6981], ["Al", 0.6958, 0.2673, 0.6067], ["O", 0.1052, 0.0175, 0.2858], ["O", 0.5005, 0.3112, 0.2334], ["Al", 0.1563, 0.2049, 0.2692], ["Al", 0.107, 0.0605, 0.6332], ["O", 0.4941, 0.105, 0.8136], ["O", 0.1731, 0.3944, 0.2582], ["Al", 0.8165, 0.5067, 0.7982], ["O", 0.8397, 0.2282, 0.4713], ["Y", 0.6286, 0.0285, 0.4952], ["O", 0.2224, 0.5634, 0.7625], ["O", 0.4674, 0.6432, 0.2656], ["O", 0.6653, 0.6619, 0.4904], ["Al", 0.154, 0.8047, 0.6541], ["Al", 0.0477, 0.6951, 0.4641], ["Al", 0.4194, 0.2931, 0.6121], ["O", 0.0001, 0.1325, 0.6557], ["O", 0.1223, 0.4437, 0.6125], ["O", 0.6045, 0.6491, 0.5937], ["O", 0.2038, 0.8825, 0.7184], ["Al", 0.7776, 0.0517, 0.8079], ["O", 0.1945, 0.8565, 0.3354], ["O", 0.5903, 0.84, 0.4463], ["O", 0.6186, 0.7418, 0.9017], ["Y", 0.2508, 0.3169, 0.4007], ["O", 0.7272, 0.9195, 0.5441], ["O", 0.5951, 0.3943, 0.3335], ["O", 0.4231, 0.1079, 0.3187], ["O", 0.4243, 0.4325, 0.7574], ["Al", 0.7983, 0.8373, 0.5068], ["Al", 0.5899, 0.8134, 0.28], ["O", 0.4853, 0.8158, 0.6169], ["H", 0.8356, 0.658, 0.2788], ["H", 0.1597, 0.3914, 0.2219], ["H", 0.4246, 0.292, 0.2105], ["H", 0.1893, 0.1264, 0.1916], ["H", 0.7031, 0.7903, 0.9211], ["H", 0.9676, 0.5185, 0.8617], ["H", 0.8462, 0.2714, 0.8504], ["H", 0.2672, 0.8624, 0.8443]]}, "structure_after_r2scan": {"lattice_angstrom": [[11.0, 0.0, 0.0], [-5.5, 9.526, 0.0], [0.0, 0.0, 26.5]], "sites_fractional": [["Mo", 0.164, 0.6731, 0.037], ["S", 0.8308, 0.3395, 0.9777], ["S", 0.8307, 0.3397, 0.0958], ["Mo", 0.3311, 0.0069, 0.0368], ["S", 0.9979, 0.6731, 0.9778], ["S", 0.9973, 0.673, 0.0958], ["Mo", 0.1643, 0.1735, 0.0368], ["S", 0.8309, 0.8398, 0.978], ["S", 0.8309, 0.8398, 0.0956], ["Mo", 0.3305, 0.5064, 0.0371], ["S", 0.9976, 0.1732, 0.9778], ["S", 0.9975, 0.1731, 0.0958], ["Mo", 0.4974, 0.8398, 0.0374], ["S", 0.164, 0.5064, 0.978], ["S", 0.1636, 0.506, 0.096], ["Mo", 0.4979, 0.3399, 0.0365], ["S", 0.1643, 0.0066, 0.9779], ["S", 0.1644, 0.0068, 0.0958], ["Mo", 0.6637, 0.6727, 0.0369], ["S", 0.3308, 0.3402, 0.9778], ["S", 0.3318, 0.34, 0.0955], ["Mo", 0.831, 0.0068, 0.0368], ["S", 0.496, 0.6733, 0.9788], ["S", 0.4974, 0.6728, 0.0962], ["Mo", 0.6645, 0.1732, 0.0368], ["S", 0.331, 0.8398, 0.978], ["S", 0.3305, 0.8401, 0.096], ["Mo", 0.8311, 0.5063, 0.0367], ["S", 0.4978, 0.1731, 0.9777], ["S", 0.4979, 0.1736, 0.0956], ["Mo", 0.9978, 0.8396, 0.0368], ["S", 0.6649, 0.5065, 0.9778], ["S", 0.6642, 0.5061, 0.0957], ["Mo", 0.9971, 0.3394, 0.0368], ["S", 0.6638, 0.0058, 0.9779], ["S", 0.6648, 0.007, 0.0959], ["O", 0.058, 0.885, 0.6408], ["O", 0.5928, 0.9234, 0.8334], ["O", 0.4009, 0.9048, 0.5386], ["O", 0.3756, 0.5594, 0.4377], ["O", 0.1431, 0.6482, 0.4239], ["Al", 0.53, 0.8404, 0.6909], ["O", 0.709, 0.9041, 0.669], ["O", 0.7539, 0.278, 0.3126], ["O", 0.6089, 0.4056, 0.823], ["O", 0.294, 0.26, 0.3207], ["Al", 0.4841, 0.2302, 0.4757], ["Al", 0.0812, 0.3233, 0.6707], ["Al", 0.7385, 0.7393, 0.3465], ["Al", 0.367, 0.5539, 0.754], ["Al", 0.8915, 0.8312, 0.7907], ["Al", 0.369, 0.313, 0.7108], ["O", 0.6899, 0.2004, 0.6735], ["Al", 0.5654, 0.8935, 0.392], ["O", 0.2268, 0.489, 0.3537], ["Al", 0.6252, 0.7829, 0.8413], ["O", 0.8984, 0.8972, 0.3618], ["O", 0.8035, 0.9041, 0.8256], ["Al", 0.2138, 0.1997, 0.535], ["O", 0.9722, 0.5319, 0.3398], ["O", 0.9253, 0.9181, 0.7337], ["O", 0.1719, 0.066, 0.3973], ["Al", 0.6126, 0.4465, 0.4017], ["Al", 0.2985, 0.5642, 0.2904], ["Al", 0.8105, 0.3798, 0.468], ["O", 0.8086, 0.6325, 0.3187], ["Al", 0.3393, 0.8362, 0.3152], ["Al", 0.4618, 0.9382, 0.8025], ["Al", 0.0029, 0.9316, 0.4155], ["O", 0.575, 0.3181, 0.5942], ["O", 0.3848, 0.7901, 0.3757], ["O", 0.5127, 0.6592, 0.7982], ["O", 0.1407, 0.8525, 0.5055], ["O", 0.2048, 0.2156, 0.2078], ["O", 0.8877, 0.7701, 0.5492], ["Al", 0.0729, 0.5345, 0.737], ["Al", 0.5607, 0.256, 0.7872], ["O", 0.2823, 0.1675, 0.6582], ["Al", 0.2318, 0.0373, 0.3375], ["Al", 0.9651, 0.1728, 0.4594], ["O", 0.1041, 0.048, 0.5711], ["O", 0.8638, 0.4795, 0.865], ["Y", 0.7208, 0.5378, 0.5565], ["O", 0.245, 0.6849, 0.2823], ["O", 0.5244, 0.941, 0.2925], ["Al", 0.5966, 0.1142, 0.3262], ["Al", 0.7938, 0.2471, 0.726], ["O", 0.2817, 0.8205, 0.8211], ["O", 0.9123, 0.9746, 0.4646], ["Al", 0.3791, 0.0214, 0.7106], ["O", 0.9805, 0.1524, 0.2912], ["O", 0.9746, 0.3587, 0.7119], ["O", 0.851, 0.4386, 0.6025], ["Al", 0.6566, 0.8256, 0.6062], ["O", 0.6241, 0.1046, 0.5803], ["O", 0.0896, 0.6267, 0.6795], ["Al", 0.0325, 0.5427, 0.6179], ["O", 0.3326, 0.1431, 0.5146], ["O", 0.4441, 0.6622, 0.7005], ["O", 0.0403, 0.853, 0.8195], ["O", 0.456, 0.3342, 0.4323], ["Al", 0.0589, 0.8497, 0.5717], ["Al", 0.9322, 0.9762, 0.3009], ["O", 0.6447, 0.619, 0.398], ["O", 0.4809, 0.4251, 0.6628], ["Al", 0.784, 0.4449, 0.337], ["O", 0.4651, 0.0652, 0.4604], ["Al", 0.2817, 0.621, 0.4024], ["O", 0.625, 0.8095, 0.3527], ["O", 0.9935, 0.6063, 0.7749], ["O", 0.9945, 0.7632, 0.4176], ["O", 0.7684, 0.8467, 0.2773], ["Al", 0.3207, 0.9749, 0.5021], ["Al", 0.5779, 0.5369, 0.8019], ["O", 0.7982, 0.094, 0.7501], ["O", 0.6525, 0.3409, 0.4986], ["O", 0.4787, 0.9345, 0.7334], ["O", 0.1062, 0.7205, 0.5947], ["O", 0.4385, 0.1966, 0.7333], ["O", 0.2441, 0.376, 0.6969], ["O", 0.6399, 0.0698, 0.3832], ["O", 0.7625, 0.4242, 0.4074], ["O", 0.7646, 0.6432, 0.7879], ["O", 0.1371, 0.2407, 0.4846], ["Y", 0.383, 0.5377, 0.6296], ["O", 0.3235, 0.34, 0.5751], ["O", 0.7441, 0.3375, 0.7674], ["Al", 0.4592, 0.2839, 0.2992], ["Al", 0.0675, 0.6973, 0.3695], ["Al", 0.559, 0.6658, 0.4477], ["O", 0.9203, 0.5421, 0.4969], ["O", 0.3479, 0.9522, 0.6467], ["Y", 0.983, 0.3284, 0.3306], ["O", 0.0184, 0.2394, 0.3982], ["Al", 0.4623, 0.955, 0.5993], ["Al", 0.1243, 0.7888, 0.7851], ["O", 0.86, 0.1941, 0.854], ["Al", 0.86, 0.0101, 0.7058], ["Al", 0.6977, 0.2689, 0.6143], ["O", 0.1089, 0.0182, 0.2888], ["O", 0.5024, 0.3151, 0.2374], ["Al", 0.1588, 0.2049, 0.2708], ["Al", 0.1062, 0.0621, 0.6392], ["O", 0.4953, 0.1003, 0.8168], ["O", 0.1787, 0.3959, 0.2621], ["Al", 0.8119, 0.506, 0.8054], ["O", 0.8401, 0.2282, 0.4766], ["Y", 0.6302, 0.0304, 0.5028], ["O", 0.2193, 0.5605, 0.7674], ["O", 0.4727, 0.6441, 0.2752], ["O", 0.669, 0.6641, 0.4946], ["Al", 0.1564, 0.8062, 0.6619], ["Al", 0.0483, 0.6944, 0.4698], ["Al", 0.4197, 0.2946, 0.6171], ["O", 0.9995, 0.1336, 0.6631], ["O", 0.1233, 0.4448, 0.6201], ["O", 0.6053, 0.6498, 0.5976], ["O", 0.2076, 0.8792, 0.7272], ["Al", 0.7781, 0.051, 0.8172], ["O", 0.1972, 0.8573, 0.3402], ["O", 0.5885, 0.8421, 0.4524], ["O", 0.6179, 0.6531, 0.8811], ["Y", 0.2499, 0.3151, 0.4049], ["O", 0.7307, 0.9206, 0.5499], ["O", 0.597, 0.3952, 0.338], ["O", 0.4243, 0.1111, 0.3221], ["O", 0.4238, 0.4266, 0.7644], ["Al", 0.8016, 0.838, 0.5125], ["Al", 0.5939, 0.8168, 0.2869], ["O", 0.4911, 0.8205, 0.6224], ["H", 0.8382, 0.6593, 0.2843], ["H", 0.1669, 0.3953, 0.2258], ["H", 0.4321, 0.3018, 0.2129], ["H", 0.1854, 0.1325, 0.1894], ["H", 0.6959, 0.6689, 0.902], ["H", 0.9631, 0.5211, 0.8702], ["H", 0.846, 0.2731, 0.8594], ["H", 0.2683, 0.8451, 0.8549]]}, "definitions": "The barrier for holes is the channel's valence edge less the insulator's, and that for electrons is the insulator's conduction edge less the channel's. By our own rule, the glass's valence edge passes over one filled level for every 20 anions, which in oxides usually puts it 0.2 to 0.7 eV under the highest, and with nitrogen can put it further. Its conduction edge passes over up to as many empty levels that are spread over fewer than ten atoms.", "run_times": ["r²SCAN and HSE06 on the channel in our DFT code, 2 runs (3 to 12 atoms): 8 to 30 s each on 16 vCPUs (AMD EPYC, Intel Xeon).", "melt, quench and vibrations of the glass with PET-MAD, 6 runs (120 atoms): 1,290 to 1,602 s each on 4 vCPUs (Intel Xeon).", "r²SCAN relaxation of the glass in our DFT code, 6 runs (120 atoms): 128 to 296 s each on 16 vCPUs (AMD EPYC, Intel Xeon).", "levels of the glass in our DFT code, once with HSE06 and twice with dielectric-dependent PBE0, 6 runs (120 atoms): 147 to 430 s each on 16 vCPUs (AMD EPYC, Intel Xeon).", "melt and quench of the film with PET-MAD, 16 runs (142 atoms): 984 to 2,576 s each on 4 vCPUs (AMD EPYC, Intel Xeon).", "relaxation of the sheet on the film with PET-MAD and D3, 16 runs (178 atoms): 460 to 798 s each on 4 vCPUs (AMD EPYC, Intel Xeon).", "r²SCAN+rVV10 relaxation of the stack in our DFT code, 16 runs (178 atoms): 43 to 178 s each on 16 vCPUs (AMD EPYC, Intel Xeon)."]}